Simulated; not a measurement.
{"formula": "KNaGa2H8", "space_group": "R-3m", "property": "relaxed structure and formation energy", "method": {"name": "r²SCAN", "program": "dft", "known_error": "On compounds other than oxides and halides in our tests, it missed measured formation enthalpies by 0.06 eV per atom and volumes by 1.6% on average. Its competing phases and elements may have used any of our builds. Put on one zero, their energies agreed within 0.13 meV per atom in nine of ten, but about one magnetic run in fifty ended in another state."}, "notes": ["A learned potential took the relaxation's first steps, and DFT finished it. No distortion of lower symmetry was looked for, except any that an order of spins or orbitals brings, so the crystal may be unstable against one.", "The hull is built from a list of measured and predicted phases of these elements, in the same method. Most of those were relaxed by a learned potential and then loosely by DFT, which in a few left the potential's cell as it was.", "The formation energy leaves out zero-point energy, which matters with so much hydrogen.", "A label such as H1 counts that element's sites, in the structure's order.", "The formation energy is relative to bcc K, bcc Na, α-Ga and H₂ molecules.", "Our list of phases has no other structure of this formula, so none was compared.", "The gap in r²SCAN is typically 20 to 30% too narrow, by our tests."], "structure": {"cell": {"a": 5.363, "c": 19.164}, "sites": [["K", "3a", 0, 0, 0], ["Na", "3b", 0, 0, 0.5], ["Ga", "6c", 0, 0, 0.2298], ["H", "6c", 0, 0, 0.1476], ["H", "18h", 0.1603, 0.8397, 0.2584]], "relaxed_in": "r²SCAN", "before_relaxation": {"source": "a calculated one, made by putting other elements into a structure from the Materials Project or the Crystallography Open Database and relaxing it with the learned potential PET-OMat", "space_group": "R-3m", "cell": {"a": 5.477, "c": 19.337}, "sites": [["K", "3a", 0, 0, 0], ["Na", "3b", 0, 0, 0.5], ["Ga", "6c", 0, 0, 0.2289], ["H", "6c", 0, 0, 0.1466], ["H", "18h", 0.1587, 0.8413, 0.2574]]}}, "values": {"formation_energy_eV_per_atom": -0.213, "energy_above_hull_meV_per_atom": 0, "cohesive_energy_eV_per_atom": 2.4, "band_gap_eV": 4.94, "gap_is_direct": false, "least_direct_gap_eV": 5.4, "density_g_per_cm3": 2.19, "volume_Å3_per_atom": 13.26, "magnetic_order": "none", "dimensions_of_bonding": 3, "is_polar": false, "nearest_neighbours_Å": {"Ga–H": 1.58, "Na–H": 2.38, "K–H": 2.83}, "neighbours": {"K": "14 H (2 at 2.83 and 12 at 3.04 Å)", "Na": "6 H at 2.38 Å", "Ga": "4 H (1 at 1.58 and 3 at 1.59 Å) [GaH₄ tetrahedron]", "H1": "1 Ga at 1.58 Å and 1 K at 2.83 Å", "H2": "1 Ga at 1.59 Å, 1 Na at 2.38 Å and 2 K at 3.04 Å"}, "shortest_distances_of_other_pairs_Å": {"Na–Ga": 3.32, "K–Ga": 3.68, "Ga–Ga": 3.93}, "lowest_mixture_of_other_formulas": [{"formula": "KGaH4", "space_group": "Pnma", "share_of_atoms": 0.5, "formation_energy_eV_per_atom": -0.255, "structure_is_from": "the Materials Project"}, {"formula": "NaGaH4", "space_group": "Cmcm", "share_of_atoms": 0.5, "formation_energy_eV_per_atom": -0.165, "structure_is_from": "the Materials Project"}], "energy_above_that_mixture_meV_per_atom": -4}, "notes_on_the_results": {"notes": ["Through its 6 H, Na shares corners with 6 Ga. Through its 4 H, Ga shares corners with 3 Na. That count leaves out K.", "The relaxed crystal is itself among the listed phases, one from our own calculations.", "No moments survive from a start with parallel spins.", "The band gap is indirect, from a point near k = (0.25, 0.38, 1) to the zone-boundary point k = (0, 0, 1.5). The least direct gap lies at the zone-boundary point k = (0, 0, 1.5). Here k is in the reciprocal axes of the conventional cell."]}, "run_times": {"relaxation_and_ground_state": ["The learned potential PET-MAD, first guess at the structure, which DFT may not use (12 atoms): 13 s on 4 vCPUs (AMD EPYC).", "r²SCAN single point, 2 runs (12 atoms): 8 s (245 k-points) and 9 s (108 k-points, spin-polarised) on 4 vCPUs (Intel Xeon).", "r²SCAN relaxation (12 atoms, 108 k-points, 5 steps): 11 s on 4 vCPUs (Intel Xeon).", "r²SCAN single point with band energies, 3 runs (12 atoms, 108 k-points): from 6 s (bands at 7 k-points) to 9 s (bands at 19 k-points) on 4 vCPUs (Intel Xeon), summing to 24 s.", "Together these used 4.3 vCPU-minutes."]}}